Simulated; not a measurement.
{"formula": "Ag8GaAl2", "space_group": "C2/m", "property": "optical response and colour of a metal", "method": {"name": "r²SCAN", "program": "dft", "known_error": "In our tests on 21 metals, its reflectance near 633 nm missed the measured one by 4 percentage points in the median, but by 19 to 28 in copper, TiN and AuAl₂, and in an earlier test by 38 in VN."}, "notes": ["The spectrum is that of independent particles, without local fields or spin–orbit coupling. The free electrons' damping isn't calculated, but taken as 0.1 eV. The transitions between bands are smeared by 0.1 eV, and their lifetimes, which would smooth peaks and dips, are left out.", "A reflectance is a flat surface's at normal incidence, and the colour is that of its mirror reflection in daylight. They and ε are means over polarisations. The film is free-standing and has that mean ε, and the sunlight is AM1.5G. The sphere is far smaller than the wavelength, and a value for a range is a mean over photon energy.", "r²SCAN puts the filled d bands of Ag too high, so any transitions from them begin too low, in a true metal by some tenths of an eV.", "The lowest plasmon is taken as the first energy at which ε₁ rises through zero with an ε₂ under 2, or under 5 if that zero is sharp."], "values": {"unscreened_plasma_energy_of_free_electrons_eV": 7.12, "least_unscreened_plasma_energy_over_polarisations_eV": 7.01, "polarisation_of_plasmon_and_onset": "none, as they are those of the mean ε", "lowest_plasmon_eV": null, "interband_onset_eV": null, "reflectance_percent": {"450 nm": 65, "550 nm": 68, "633 nm": 75, "650 nm": 76}, "permittivity_at_633_nm": {"ε1": -14, "ε2": 11}, "interband_ε2": {"0.5 eV": 98, "0.75 eV": 49, "1 eV": 26, "1.25 eV": 17, "1.5 eV": 13, "2 eV": 11, "3 eV": 7.8, "5 eV": 3.6}, "plasmonic_quality_−ε1/ε2_at_633_nm": 1.3, "colour_CIELAB": {"L*": 87, "a*": 3, "b*": 3, "C*": 4}, "sunlight_absorbed_by_an_opaque_piece_percent": 21, "daylight_through_a_10_nm_film_percent": 31, "width_of_hyperbolic_range_eV": 0.0, "absorption_of_a_small_sphere_in_water_um2_per_um3": {"400 to 700 nm": 19, "700 to 1350 nm": 2.3}, "mean_interband_ε2_from_800_to_2500_nm": 36}, "structure": {"cell": {"a": 14.437, "b": 4.135, "c": 6.398, "beta": 105.91}, "sites": [["Ag", "4i", 0.0965, 0, 0.4564], ["Ag", "4i", 0.1796, 0, 0.92], ["Ag", "4i", 0.3556, 0, 0.7978], ["Ag", "4i", 0.4546, 0, 0.2671], ["Ga", "2a", 0, 0, 0], ["Al", "4i", 0.2776, 0, 0.3573]], "relaxed_in": "r²SCAN", "starting_structure": "a calculated one from the Alexandria database"}, "ground_state": {"method": "r²SCAN", "program": "dft", "energy_above_hull_meV_per_atom": 38, "magnetic_order": "none"}, "notes_on_the_results": {"notes": ["The free electrons' plasma energy is 7.12 eV (7.3 at 50° from c, 7.0 along b and 7.0 at 34° from a). The mean ε₁ first rises through zero at 8.92 eV, but with an ε₂ of 2.1 that is too damped to count as a plasmon. With such a loss a zero counts only if its width is under a fifth of its energy, and this one's width is more than that energy. The mean ε has no plasmon up to 21 eV.", "The mean ε₂ of the transitions between bands is already over 1 at 0.3 eV, the lowest energy that is looked at, so no onset is given.", "At 633 nm, depending on the polarisation, the reflectance runs from 73 to 77%, a contrast of 4 points.", "The absorption of a small sphere of it in water has no strong, clear peak between 0.5 and 5 eV, but rises to 122 μm² per μm³ by 5 eV. The sphere's plasmon needs ε₁ near −3.5 and a small ε₂."]}, "run_times": {"this_property": ["r²SCAN single point with independent-particle optics (11 atoms, 360 k-points, 180-point k-mesh for the optics, 142 bands, k·p interpolation between the k-points): 43 s on 16 vCPUs (AMD EPYC)."]}}